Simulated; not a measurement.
{"formula": "K3VF6", "space_group": "C2/m", "property": "band gap and magnetic moments under pressure", "method": {"name": "r²SCAN+U (U = 1 eV on V), from cells of slightly less and more volume with the shape and atoms relaxed, at 0 K", "program": "dft", "known_error": "In our tests of r²SCAN on nine mostly stiff crystals without moments, the gap's dE/d ln V was on average 1.0 eV from the measured one and its dE/dP 7 meV per GPa, though a soft crystal's error per GPa can be many times that, and those tests say nothing of a magnet's slopes."}, "notes": ["The remaining notes are on the crystal's structure and ground state.", "In our tests on five chlorides and bromides, the gap in r²SCAN with a U was up to 1.5 eV too narrow. We have tested no fluoride, whose gap may be several eV too narrow.", "r²SCAN+U can choose the wrong magnetic order, or give one to a crystal that really has none.", "With a U, an order of the d orbitals can distort a crystal far more than it really does."], "caution": "Some of these results are doubtful; see the notes after them.", "values": {"gap_slope_with_pressure_meV_per_GPa": -7.5, "gap_slope_with_log_volume_eV": 0.3, "least_direct_gap_slope_with_log_volume_eV": 0.3, "log_moment_slope_with_log_volume": 0.02, "hydrostatic_bulk_modulus_GPa": 39.9}, "structure": {"cell": {"a": 10.429, "b": 6.074, "c": 6.266, "beta": 123.52}, "sites": [["K", "2a", 0, 0, 0], ["K", "4i", 0.241, 0, 0.7279], ["V", "2d", 0, 0.5, 0.5], ["F", "4i", 0.2918, 0, 0.1943], ["F", "8j", 0.0577, 0.2744, 0.347]], "relaxed_in": "r²SCAN+U (U = 1 eV on V)", "starting_structure": "a calculated one from the Materials Cloud three-dimensional crystals database, as copied in the data set Massive Atomic Diversity"}, "ground_state": {"method": "r²SCAN+U", "program": "dft", "energy_above_hull_meV_per_atom": 5, "band_gap_eV": 1.86, "magnetic_order": "ferromagnetic", "kind_of_order_is_decided_in_this_method": false}, "notes_on_the_results": {"notes": ["With 2% less and more volume (steps of 0.02 in ln V), and the shape and atoms relaxed, in the same magnetic order, the pressure changes by +0.83 and −0.76 GPa, which is a bulk modulus of 39.9 GPa. Each 1% of volume changes a by 0.39%, b by 0.45% and c by 0.17%, and the angles too.", "The r²SCAN+U gap changes by −6 meV when squeezed and by +6 meV when stretched, so dE/d ln V is 0.30 eV and dE/dP is −7.5 meV per GPa.", "The gap stays direct, so the least direct gap has nearly the same slope.", "The integral of the spin density's size, which is 0.21 μB per atom, changes by −0.03% when squeezed and by +0.04% when stretched, so d ln m/d ln V is 0.02. The net moment doesn't change.", "In this method a strain lowers the structure's energy, so it is mechanically unstable, and these results are for it with its symmetry kept.", "A slope of under 1 eV in the volume is within the method's error, so even its sign is unsure.", "The remaining notes are on the crystal's structure and ground state.", "The crystal's relaxation moved far from the starting structure.", "The crystal's relaxation began in space group Fm-3m with 10 atoms in the primitive cell, and didn't keep that symmetry.", "The crystal lies 5 meV per atom above another structure of this formula, one built by analogy in space group P2_1/c.", "The magnetic order is undecided, since the lowest states are too close to rank with confidence."]}, "run_times": {"this_property": ["r²SCAN+U relaxation in a fixed cell, 9 runs (10 atoms, 6×6×6 k-mesh, spin-polarised): from 14 s (2 steps) to 35 s (3 steps) on 16 vCPUs (AMD EPYC), summing to 3.5 min.", "r²SCAN+U single point with band energies, 3 runs (10 atoms, 6×6×6 k-mesh, bands at 73 k-points, spin-polarised): 16 to 20 s each on 16 vCPUs (AMD EPYC), summing to 55 s.", "Together these used 71 vCPU-minutes."]}}